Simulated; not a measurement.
{"formula": "KNiH9C2O10", "space_group": "P-1", "property": "effective masses", "method": {"name": "r²SCAN+U without spin–orbit coupling or phonons, as the bare bands' conductivity masses, averaged over each edge's carriers at 300 K", "program": "The DFT code and BoltzTraP2 26.3.1"}, "notes": ["A carrier's mass is the harmonic mean over directions.", "The distance to the next band is the least at one k-point, among the states within 0.1 eV of the edge.", "A density-of-states mass is that of one band with both spins which would hold as many carriers.", "The moments are held in their order, which a real crystal may have lost at 300 K. Another order, even of nearly the same energy, can halve or double a heavy mass.", "These masses can depend strongly on the U, and with the same U two codes differed by a quarter in one of our tests. Real carriers in such a crystal may hop as small polarons, which are left out.", "Coordinates of k are in the reciprocal axes of the conventional cell.", "The remaining notes are on the crystal's structure and ground state.", "In our tests on oxides of divalent Mn or Ni, the gap in r²SCAN with a U was mostly too narrow, by up to 1.8 eV.", "r²SCAN+U can choose the wrong magnetic order, or give one to a crystal that really has none."], "caution": "Some of these results are doubtful; see the notes after them.", "structure": {"cell": {"a": 5.335, "b": 6.618, "c": 6.928, "alpha": 63.34, "beta": 90.42, "gamma": 72.32}, "sites": [["K", "1a", 0, 0, 0], ["Ni", "1h", 0.5, 0.5, 0.5], ["H", "1c", 0, 0.5, 0], ["H", "2i", -0.0076, 0.3398, 0.4243], ["H", "2i", 0.1997, 0.7941, 0.5956], ["H", "2i", 0.3641, 0.2536, 0.8734], ["H", "2i", 0.4238, 0.0855, 0.7559], ["C", "2i", 0.3695, 0.3086, 0.2053], ["O", "2i", 0.1381, 0.7321, 0.504], ["O", "2i", 0.1998, 0.3279, 0.0536], ["O", "2i", 0.2831, 0.4387, 0.2983], ["O", "2i", 0.3945, 0.8386, 0.7497], ["O", "2i", 0.4694, 0.2117, 0.7721]], "relaxed_in": "r²SCAN+U (U = 2.4 eV on Ni)", "starting_structure": "a calculated one from the Open Quantum Materials Database"}, "values": {"electron_mass_mₑ": 15, "electron_masses_by_direction_mₑ": {"at 2° from [1−10]": 7.4, "at 7° from [11−1]": 22, "at 2° from [101]": 40}, "electron_density_of_states_mass_mₑ": 9.5, "effective_density_of_conduction_states_at_300_K_per_cm3": 7.4e+20, "conduction_bottom_at": "zone-boundary point k = (0.5, 0.5, 0.5)", "distance_to_the_next_conduction_band_of_its_spin_eV": 0.01, "distance_to_the_conduction_bottom_of_the_other_spin_eV": 0.71, "hole_mass_mₑ": 2.8, "hole_masses_by_direction_mₑ": {"at 11° from [101]": 1.3, "at 2° from [11−1]": 4.6, "at 10° from [1−10]": 9.5}, "hole_density_of_states_mass_mₑ": 2.1, "effective_density_of_valence_states_at_300_K_per_cm3": 7.6e+19, "valence_top_at": "zone-boundary point k = (0.5, 0.5, 0)", "distance_to_the_next_valence_band_of_its_spin_eV": 0.47, "distance_to_the_valence_top_of_the_other_spin_eV": 0.47}, "ground_state": {"method": "r²SCAN+U", "program": "dft", "energy_above_hull_meV_per_atom": 0, "magnetic_order": "ferromagnetic", "kind_of_order_is_decided_in_this_method": false}, "notes_on_the_results": {"notes": ["The remaining notes are on the crystal's structure and ground state.", "The magnetic order is undecided, since the lowest states are too close to rank with confidence.", "The gap depends on the order: in r²SCAN+U and on the same k-points, another state, with opposed spins and no net moment, has a gap that is 0.13 eV wider."], "on_the_method": {"known_error": "We have no test on magnets or on bands as narrow as its electrons', whose masses depend strongly on the functional and the U, and whose real carriers often hop as small polarons."}}, "run_times": {"this_property": ["r²SCAN+U single point with band energies, 4 runs (23 atoms, 210 k-points, spin-polarised): from 31 s (bands at 141 k-points) to 47 s (bands at 303 k-points) on 16 vCPUs (AMD EPYC), summing to 2.4 min.", "BoltzTraP2, band interpolation and Boltzmann transport (23 atoms, 5 bands, 404 irreducible k-points): 5 s on 4 vCPUs (AMD EPYC).", "Together these used 39 vCPU-minutes."]}}